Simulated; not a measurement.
{"formula": "Hf2PtAl2", "space_group": "P4/mbm", "property": "plasma frequency and Fermi velocity", "method": {"name": "r²SCAN", "program": "The DFT code and BoltzTraP2 26.3.1", "known_error": "In our tests on 28 metals, its plasma frequencies missed the measured ones by 13% in the median and were mostly too high, most of all in the magnets Fe and FeSn, at 1.7 and 2.6 times the measured."}, "notes": ["BoltzTraP2 interpolated the bands from 1881 irreducible k-points. The sums over the Fermi surface are at 300 K, without spin–orbit coupling. The plasma frequency is Drude's, unscreened. All electrons are taken to have one mean free path λ, which isn't calculated. Correlations that make electrons heavier are left out."], "structure": {"cell": {"a": 6.427, "c": 4.294}, "sites": [["Hf", "4g", 0.1685, 0.6685, 0], ["Pt", "2b", 0, 0, 0.5], ["Al", "4h", 0.3606, 0.8606, 0.5]], "relaxed_in": "r²SCAN", "starting_structure": "a calculated one from the Alexandria database"}, "values": {"plasma_frequency_eV": 2.46, "rms_fermi_velocity_1e5_m_per_s": 3.56, "resistivity_times_mean_free_path_1e-16_ohm_m2": 31.5, "lowest_plasma_frequency_eV": 2.29, "highest_plasma_frequency_eV": 2.75, "resistivity_times_mean_free_path_along_best_axis_1e-16_ohm_m2": 27.0, "resistivity_times_mean_free_path_along_worst_axis_1e-16_ohm_m2": 34.4}, "ground_state": {"method": "r²SCAN", "program": "dft", "energy_above_hull_meV_per_atom": 59, "magnetic_order": "none"}, "notes_on_the_results": {"notes": ["The plasma frequency is 2.29 eV in the ab plane and 2.75 along c, with a root mean square of 2.46. On their own k-mesh, these sums have 0.32 states per eV and atom at the Fermi level.", "The resistivity times λ is 34.4 × 10⁻¹⁶ Ω m² in the ab plane and 27.0 along c, with a harmonic mean of 31.5."]}, "run_times": {"this_property": ["r²SCAN single point with band energies (10 atoms, 250 k-points, bands at 54 k-points): 14 s on 4 vCPUs (AMD EPYC).", "r²SCAN single point with band energies, 9 runs (10 atoms, 250 k-points): from 8 s (bands at 288 k-points) to 25 s (bands at 941 k-points) on 16 vCPUs (AMD EPYC), summing to 2.5 min.", "BoltzTraP2, band interpolation and Boltzmann transport, 5 runs (10 atoms, 6 bands): from 3 s (54 irreducible k-points) to 23 s (1,881 irreducible k-points) on 4 vCPUs (AMD EPYC), summing to 38 s.", "Together these used 44 vCPU-minutes."]}}